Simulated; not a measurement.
{"material": "amorphous SiO₂/largely crystalline HfO₂ with an oxide layer of 75% Tc and 25% Ba", "family": "dipole layers between amorphous silica and largely crystalline hafnia", "design": {"dopant": "Tc", "codopant": "Ba", "share": 25}, "added_cations_1e14_per_cm2": {"Ba": 1.81, "Tc": 5.44}, "method": "Learned potentials made this structure. NEP89 quenched the two films, and PET-MAD relaxed them, and then, with every mass set to 25 u, melted the middle of the stack at 5000 K, held it at 3200 K for 4.5 ps, cooled it to 1400 K in 9 ps and then to 100 K, and relaxed it. r²SCAN at 500 eV (PAW, Γ point, dipole correction) then relaxed it for up to 12 steps, towards 0.12 eV/Å. Atoms tagged 0 stayed where the potentials put them, and those tagged 2 moved as one body. The undoped stacks' and crystalline oxides' values were calculated beforehand in the DFT code, with the same PAW files. A threshold shift is the vacuum step of a blank, which is the same stack with a layer of HfO₂, less this stack's. In trials with Tc alone, no chain of bonds joined the silica to the hafnia in 8 of 11 cells. The shift of such a cell is that of two separate faces with the oxide between them, and not of a bonded gate stack.", "check_against_measurements": "This method missed its check: for six elements, differences between mean shifts were 0.32 V off, where 0.25 was allowed and predicting no change gives 0.44. That supports a large change's direction, and not its size. The other quantities are unchecked. No measured shift was compared for Ba. No measured shift was compared for Tc.", "limits": "There is no silicon channel, gate metal or fixed charge, and the layer was put at the interface by hand. The potentials have no explicit long-range electrostatics. PET-MAD's energies favour large dipoles more than r²SCAN's do, so it probably exaggerates differences between layers. The slab's free faces can set its gap. The melt's height is fixed by an assumed volume for each oxide, which the added thickness mostly repeats.", "note": "This is one small glass. Its step scatters from glass to glass by 0.6 to 1.2 V, depending on the layer, so only the mean of many is a prediction. A state's shares are as the DFT code divides it among the atoms, and another division would give other shares.", "zero_of_the_shifts": "The blank only adds HfO₂ to HfO₂, which should shift nothing, yet its vacuum step lies 0.26 ± 0.05 V from that of the stack with no layer, for an unknown cause. So the zero of these shifts is unsure by about that much, and those from the blank were mostly more negative than the measured ones.", "r2SCAN": {"vacuum_step_hafnia_less_silica_eV": -2.092, "slab_gap_eV": 1.28, "highest_filled_state_shares": {"O": 0.95, "Si": 0.0, "Hf": 0.05, "Ba": 0.0, "Tc": 0.0}, "lowest_empty_state_shares": {"O": 0.47, "Si": 0.0, "Hf": 0.03, "Ba": 0.0, "Tc": 0.51}, "threshold_shift_V": 0.093, "largest_force_left_eV_per_angstrom": 0.823, "dopants": {"Ba": {"effective_coordination_number": 7.63, "oxygen_bond_angstrom": 2.844, "share_of_its_oxygens_on_Si": 0.0, "share_of_its_oxygens_on_Hf": 0.78}, "Tc": {"effective_coordination_number": 3.98, "oxygen_bond_angstrom": 1.721, "share_of_its_oxygens_on_Si": 0.0, "share_of_its_oxygens_on_Hf": 0.48}}, "Si_O_Si_bridges": 48, "oxygens_on_one_Si": 0, "O_O_bonds": 0}, "HSE06_on_that_structure": {"vacuum_step_hafnia_less_silica_eV": -2.108, "slab_gap_eV": 2.237}, "structure_from_the_learned_potentials": {"cell_angstrom": [10.5, 10.5, 32.0], "elements": "O O O O Si O O Si O O O Si O O Si O O Si O O O O O O O O O O Si O Si O Si O O Si O Si O O O O Si O Si O O Si O O Si Si Si O O Si O O O O O Si Si O Si Si O Si Si Si O O O O O O O O O O O Hf Hf O Hf Hf O O O O O O O O O O O O O Hf O Hf O Hf O O O Hf O O O O Hf O O O O O Hf O Hf O Hf Hf Hf Hf Hf Hf Hf Hf O O O Hf Hf O O Hf O O O Hf O Hf Ba O O O Tc O O O O Tc O O O O Tc O O Tc O O O O Tc O O O Tc O Ba O O", "tags": "1011110101001111001100110100100110001000100101010101011100000001010010011121111122212121112221212222221212111222111122121121111121221222222211121111111111111111111111111111111", "positions_angstrom": [[1.318, 1.927, 10.081], [8.316, 8.392, 5.594], [4.827, 3.961, 11.844], [1.302, 0.355, 12.199], [1.44, 1.896, 11.719], [8.779, 4.717, 12.35], [6.318, 6.711, 5.415], [4.424, 2.384, 11.725], [1.421, 1.264, 5.669], [6.615, 0.6, 10.279], [6.534, 1.057, 6.094], [5.37, 5.598, 6.107], [4.536, 9.41, 10.495], [4.399, 5.069, 9.647], [8.544, 8.869, 11.651], [0.204, 2.818, 12.228], [9.181, 1.003, 5.735], [1.27, 0.757, 8.966], [7.749, 10.109, 12.373], [8.158, 2.157, 11.857], [0.269, 9.429, 5.87], [5.67, 9.144, 5.902], [8.124, 7.43, 12.293], [3.303, 7.44, 9.269], [2.613, 5.385, 7.71], [6.662, 5.611, 11.069], [7.86, 4.992, 8.271], [8.038, 2.604, 7.452], [5.073, 5.376, 11.088], [3.978, 0.631, 5.87], [2.709, 4.539, 6.326], [9.102, 6.176, 10.211], [3.66, 8.045, 10.748], [3.137, 3.019, 6.623], [5.168, 0.045, 8.167], [8.206, 8.943, 8.494], [1.145, 9.858, 9.762], [0.126, 0.5, 6.252], [1.202, 4.577, 5.733], [2.591, 0.856, 8.039], [2.892, 2.369, 12.278], [9.595, 8.329, 7.915], [6.825, 8.054, 6.176], [4.414, 6.821, 11.554], [2.78, 1.459, 6.538], [4.3, 1.613, 10.264], [8.992, 4.563, 5.932], [8.157, 5.994, 11.542], [10.44, 6.802, 5.941], [5.645, 1.545, 12.481], [10.389, 5.257, 6.414], [1.099, 9.49, 11.356], [3.793, 6.082, 8.55], [10.149, 8.938, 11.767], [9.403, 3.622, 10.042], [7.048, 0.986, 11.8], [3.939, 5.173, 5.438], [8.042, 10.459, 7.928], [7.034, 8.044, 7.805], [0.086, 0.824, 7.865], [4.993, 6.322, 7.507], [9.786, 8.22, 6.3], [7.77, 4.099, 6.921], [8.142, 8.88, 10.08], [9.235, 4.966, 9.141], [5.108, 0.27, 9.766], [6.305, 4.276, 6.263], [5.329, 0.082, 6.544], [9.271, 3.319, 11.649], [7.97, 1.132, 6.817], [10.423, 5.112, 8.049], [2.312, 8.434, 11.561], [5.871, 4.495, 14.719], [3.358, 3.896, 15.546], [5.769, 7.064, 26.531], [5.23, 5.361, 20.379], [4.533, 3.556, 22.944], [10.055, 3.698, 22.949], [4.529, 0.247, 22.896], [9.16, 3.135, 15.301], [8.531, 1.813, 24.769], [1.811, 8.81, 26.157], [4.398, 0.061, 25.058], [0.93, 7.668, 14.364], [9.645, 3.563, 25.058], [5.675, 5.18, 22.341], [5.809, 5.307, 24.575], [7.593, 4.563, 17.083], [6.493, 7.18, 14.939], [4.527, 8.984, 20.639], [8.21, 7.059, 26.583], [2.959, 0.06, 26.582], [3.282, 5.311, 24.77], [2.624, 5.36, 21.431], [0.518, 7.062, 26.529], [5.122, 8.002, 17.268], [5.769, 3.56, 26.533], [0.561, 8.809, 24.572], [2.959, 3.56, 26.585], [1.81, 5.31, 26.157], [8.21, 0.06, 26.581], [7.063, 8.809, 26.158], [9.828, 6.946, 22.973], [1.811, 1.808, 26.157], [4.541, 1.697, 20.651], [0.559, 5.311, 24.571], [1.897, 1.606, 21.83], [0.228, 8.615, 22.311], [7.444, 6.023, 21.868], [3.282, 1.812, 24.769], [8.533, 8.81, 24.768], [8.53, 5.312, 24.767], [8.732, 8.575, 18.85], [3.056, 0.254, 19.27], [7.07, 0.917, 21.459], [7.819, 8.766, 16.788], [8.21, 3.562, 26.585], [5.809, 1.802, 24.575], [3.252, 7.316, 21.413], [0.559, 1.802, 24.573], [7.92, 1.653, 19.8], [1.778, 7.263, 22.799], [7.062, 1.809, 26.159], [6.554, 5.329, 18.916], [3.923, 8.852, 18.68], [0.953, 5.467, 22.505], [3.211, 0.195, 21.35], [8.681, 4.52, 21.454], [4.396, 3.562, 25.061], [5.724, 1.95, 22.476], [2.959, 7.06, 26.583], [5.81, 8.808, 24.575], [8.638, 1.988, 17.779], [9.648, 0.061, 25.056], [7.062, 5.31, 26.159], [3.282, 8.81, 24.768], [0.519, 3.562, 26.527], [4.397, 7.062, 25.058], [5.769, 0.062, 26.531], [0.518, 0.061, 26.529], [0.994, 1.263, 17.088], [0.092, 1.773, 22.39], [5.811, 9.805, 15.14], [9.647, 7.061, 25.056], [6.845, 8.732, 22.06], [9.891, 10.452, 22.874], [5.203, 0.15, 18.044], [3.413, 2.622, 18.167], [4.965, 3.953, 16.022], [0.535, 0.298, 19.599], [1.986, 9.136, 21.395], [5.467, 2.364, 16.437], [7.937, 4.089, 19.67], [8.956, 3.483, 16.918], [10.432, 5.294, 20.835], [9.627, 8.446, 20.616], [10.396, 4.125, 17.556], [9.458, 2.332, 20.85], [1.07, 10.384, 18.034], [1.902, 6.353, 16.677], [6.154, 2.511, 19.011], [0.694, 6.352, 15.406], [7.399, 7.098, 19.01], [7.042, 3.507, 22.324], [2.382, 9.328, 17.411], [2.986, 7.292, 19.387], [6.311, 8.458, 16.001], [9.63, 6.433, 16.129], [0.822, 4.913, 14.523], [4.714, 6.969, 22.801], [4.622, 1.617, 18.771], [10.261, 9.295, 17.593], [2.116, 4.932, 18.836], [5.049, 5.016, 17.498], [7.897, 10.239, 19.257]]}, "structure_after_r2SCAN": {"cell_angstrom": [10.5, 10.5, 32.0], "elements": "O O O O Si O O Si O O O Si O O Si O O Si O O O O O O O O O O Si O Si O Si O O Si O Si O O O O Si O Si O O Si O O Si Si Si O O Si O O O O O Si Si O Si Si O Si Si Si O O O O O O O O O O O Hf Hf O Hf Hf O O O O O O O O O O O O O Hf O Hf O Hf O O O Hf O O O O Hf O O O O O Hf O Hf O Hf Hf Hf Hf Hf Hf Hf Hf O O O Hf Hf O O Hf O O O Hf O Hf Ba O O O Tc O O O O Tc O O O O Tc O O Tc O O O O Tc O O O Tc O Ba O O", "tags": "1011110101001111001100110100100110001000100101010101011100000001010010011121111122212121112221212222221212111222111122121121111121221222222211121111111111111111111111111111111", "positions_angstrom": [[1.317, 1.926, 10.084], [8.316, 8.392, 5.594], [4.835, 3.962, 11.838], [1.311, 0.358, 12.2], [1.447, 1.902, 11.717], [8.771, 4.711, 12.328], [6.318, 6.711, 5.415], [4.436, 2.386, 11.711], [1.421, 1.264, 5.669], [6.616, 0.584, 10.28], [6.534, 1.057, 6.094], [5.37, 5.598, 6.107], [4.519, 9.421, 10.501], [4.397, 5.076, 9.654], [8.545, 8.869, 11.647], [0.212, 2.829, 12.231], [9.181, 1.003, 5.735], [1.27, 0.757, 8.966], [7.746, 10.102, 12.383], [8.177, 2.137, 11.84], [0.269, 9.429, 5.87], [5.67, 9.144, 5.902], [8.146, 7.427, 12.292], [3.3, 7.441, 9.272], [2.613, 5.385, 7.71], [6.66, 5.63, 11.068], [7.86, 4.992, 8.271], [8.038, 2.604, 7.452], [5.072, 5.387, 11.09], [3.978, 0.631, 5.87], [2.709, 4.539, 6.326], [9.107, 6.18, 10.206], [3.657, 8.05, 10.745], [3.137, 3.019, 6.623], [5.168, 0.045, 8.167], [8.206, 8.943, 8.494], [1.154, 9.859, 9.765], [0.126, 0.5, 6.252], [1.202, 4.577, 5.733], [2.591, 0.856, 8.039], [2.902, 2.373, 12.275], [9.595, 8.329, 7.915], [6.825, 8.054, 6.176], [4.41, 6.831, 11.557], [2.78, 1.459, 6.538], [4.306, 1.617, 10.256], [8.992, 4.563, 5.932], [8.159, 5.997, 11.528], [10.44, 6.802, 5.941], [5.655, 1.552, 12.47], [10.389, 5.257, 6.414], [1.102, 9.494, 11.351], [3.793, 6.082, 8.55], [10.152, 8.947, 11.772], [9.408, 3.62, 10.036], [7.052, 0.978, 11.792], [3.939, 5.173, 5.438], [8.042, 10.459, 7.928], [7.034, 8.044, 7.805], [0.086, 0.824, 7.865], [4.993, 6.322, 7.507], [9.786, 8.22, 6.3], [7.77, 4.099, 6.921], [8.143, 8.88, 10.083], [9.235, 4.966, 9.141], [5.107, 0.268, 9.761], [6.305, 4.276, 6.263], [5.329, 0.082, 6.544], [9.272, 3.314, 11.636], [7.97, 1.132, 6.817], [10.423, 5.112, 8.049], [2.308, 8.429, 11.58], [5.08, 5.408, 14.394], [2.848, 4.324, 15.588], [5.755, 7.208, 26.14], [5.066, 5.775, 20.097], [4.511, 3.718, 22.543], [10.0, 3.841, 22.556], [4.569, 0.366, 22.517], [8.936, 3.449, 14.866], [8.518, 1.956, 24.378], [1.798, 8.953, 25.767], [4.384, 0.204, 24.667], [0.539, 8.605, 14.675], [9.632, 3.706, 24.667], [5.674, 5.355, 22.025], [5.796, 5.451, 24.184], [7.488, 4.929, 16.722], [6.604, 7.441, 14.768], [4.467, 9.0, 20.142], [8.197, 7.202, 26.193], [2.945, 0.204, 26.191], [3.269, 5.455, 24.379], [2.518, 5.415, 21.004], [0.504, 7.206, 26.139], [4.9, 8.108, 16.944], [5.755, 3.704, 26.142], [0.547, 8.952, 24.182], [2.946, 3.704, 26.195], [1.797, 5.454, 25.767], [8.196, 0.203, 26.191], [7.05, 8.953, 25.768], [9.795, 7.101, 22.555], [1.798, 1.952, 25.767], [4.47, 1.941, 20.313], [0.546, 5.455, 24.18], [1.818, 1.688, 21.46], [0.225, 8.747, 21.875], [7.416, 6.147, 21.404], [3.268, 1.955, 24.378], [8.52, 8.953, 24.378], [8.517, 5.455, 24.377], [8.846, 8.614, 18.35], [3.128, 0.392, 19.035], [6.962, 1.1, 20.973], [7.47, 9.277, 16.589], [8.196, 3.706, 26.194], [5.796, 1.946, 24.185], [3.249, 7.344, 20.967], [0.545, 1.945, 24.183], [7.93, 1.715, 19.343], [1.753, 7.368, 22.335], [7.048, 1.952, 25.769], [6.426, 5.646, 18.645], [3.627, 8.973, 18.267], [0.864, 5.595, 22.088], [3.193, 0.332, 21.054], [8.61, 4.596, 21.015], [4.383, 3.705, 24.671], [5.704, 2.123, 22.096], [2.946, 7.204, 26.192], [5.796, 8.952, 24.184], [8.549, 2.282, 17.326], [9.634, 0.205, 24.666], [7.048, 5.454, 25.769], [3.268, 8.954, 24.377], [0.505, 3.706, 26.136], [4.384, 7.206, 24.668], [5.756, 0.205, 26.14], [0.504, 0.204, 26.139], [0.875, 1.539, 15.667], [0.022, 1.912, 22.016], [5.478, 9.916, 14.741], [9.634, 7.205, 24.665], [6.792, 8.881, 21.525], [9.847, 10.58, 22.453], [4.925, 0.26, 17.46], [3.448, 2.702, 17.689], [4.54, 4.461, 15.682], [0.688, 1.326, 18.418], [1.996, 9.292, 21.029], [5.284, 2.938, 15.568], [7.657, 4.216, 19.3], [8.796, 3.801, 16.487], [10.35, 5.376, 20.402], [9.815, 8.562, 20.086], [10.262, 4.469, 17.047], [9.402, 2.478, 20.453], [0.809, 10.965, 16.966], [1.996, 6.918, 16.358], [6.097, 2.364, 18.457], [0.475, 7.208, 15.604], [7.337, 7.375, 18.71], [7.037, 3.658, 22.042], [2.171, 9.831, 16.982], [2.7, 7.428, 18.987], [6.104, 8.712, 15.719], [9.75, 7.338, 16.947], [0.115, 5.95, 14.567], [4.665, 7.108, 22.457], [4.509, 1.626, 18.435], [9.891, 9.996, 16.905], [1.98, 4.999, 18.448], [4.909, 5.208, 17.315], [8.128, 10.362, 18.928]]}, "run_times": ["melt and quench of 2 cells with the learned potential PET-MAD, 64 runs (175 atoms): 2,248 to 10,662 s each on 4 vCPUs (AMD EPYC, Intel Xeon).", "r²SCAN relaxation, 127 runs (175 atoms): 218 to 2,602 s each on 16 vCPUs (AMD EPYC, Intel Xeon).", "HSE06 single point, 2 runs (175 atoms): 895 to 1,028 s each on 16 vCPUs (AMD EPYC)."]}